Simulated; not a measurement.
{"formula": "TbVO4", "space_group": "I4_1/amd", "property": "the elastic constants, and the bulk, shear and Young's moduli", "method": {"name": "small strains, starting from the crystal as relaxed in BEEF-vdW", "program": "VASP 6.6.1", "run_in": "BEEF-vdW", "as_run": ["VASP strained the relaxed crystal, in BEEF-vdW."], "in_general": "The cell is strained slightly along each independent direction, its atoms are relaxed, and the elastic constants are read from the stresses, in the ground state's own method and magnetic order. The moduli are Hill's means for a dense polycrystal at 0 K. They say how a perfect crystal gives at first, and nothing of when it yields or breaks. Our DFT code, VASP or ABINIT gives the forces and stresses, and our own scripts fit the constants to them. Outside our DFT code they also relax the atoms, and they correct VASP's stress for its cutoff.", "caveats": ["Our PAW files hold the 4f electrons of Tb in the core, as those of a trivalent ion, so its 4f moments and levels are left out unless a method treats that shell by name."]}, "notes": ["VASP strained the relaxed crystal, in BEEF-vdW."], "caution": "Some of these results are doubtful; see the notes after them.", "structure": {"origin_choice": 2, "cell": {"a": 7.251, "c": 6.361}, "sites": [["Tb", "4a", 0, 0.75, 0.125], ["V", "4b", 0, 0.25, 0.375], ["O", "16h", 0, 0.0671, 0.2021]], "relaxed_in": "BEEF-vdW", "starting_structure": "a measured one from the Crystallography Open Database"}, "values": {"bulk_modulus_in_GPa": 119, "shear_modulus_in_GPa": 48, "Young's_modulus_in_GPa": 128}, "notes_on_the_results": {"notes": ["Elastic constants in GPa (atoms relaxed under strains of about 1%, x along a and y in the plane of a and b): C₁₁ = 219, C₁₂ = 39.8, C₁₃ = 72.8, C₃₃ = 281, C₄₄ = 44.6, C₆₆ = 17.2.", "A polycrystal, by Hill's mean: bulk modulus 119 GPa, shear modulus 48.4 GPa, Young's modulus 128 GPa, Poisson's ratio 0.32. The crystal is so anisotropic that the mean is only a rough guide, since Reuss's and Voigt's bounds put the shear modulus between 39.8 and 56.9 GPa."]}, "run_times": {"this_calculation": ["The learned potential PET-OMat, finite-difference Hessian to precondition DFT's relaxation, 4 runs (12 atoms): 17 to 18 s each on 4 vCPUs (AMD EPYC), summing to 69 s.", "VASP, BEEF-vdW relaxation in a fixed cell for the elastic constants, 4 runs (12 atoms, 5×5×5 k-mesh): from 2.5 min (3 steps) to 4.6 min (4 steps) on 16 vCPUs, summing to 14 min.", "Together these used 3.8 vCPU-hours."]}}